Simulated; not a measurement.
{"formula": "Ag3In3Ga8", "space_group": "Immm", "property": "Bader charges", "method": {"name": "r²SCAN, with Bader's analysis of the density", "program": "our DFT code", "known_error": "In our tests on over 100 crystals, our DFT code's and VASP's mean charges of an element differed by 0.01 e in the median, and by about 0.3 e at most, in perchlorates, where our DFT code's match a calculation with all the electrons."}, "notes": ["Sites are numbered by element in the order of the structure's list, and are given only where an element's atoms differ by 0.05 e or more.", "A Bader charge is not an oxidation state: in a salt it's usually smaller, and in an alloy it also counts how the atoms share the space.", "Our own script averages the atoms' charges, and gives any maximum of the density on a bond between two like atoms of a non-metal or metalloid to those atoms.", "Electrons between the atoms, as in an electride, count as an atom's unless the density has a maximum there."], "structure": {"cell": {"a": 4.182, "b": 10.366, "c": 12.627}, "sites": [["Ag", "2a", 0, 0, 0], ["Ag", "4h", 0, 0.2963, 0.5], ["In", "2d", 0.5, 0, 0.5], ["In", "4j", 0.5, 0, 0.18], ["Ga", "8l", 0, 0.1233, 0.3347], ["Ga", "8l", 0, 0.2196, 0.1407]], "relaxed_in": "r²SCAN", "starting_structure": "a calculated one from the Alexandria database"}, "values": {"mean_charges_e": {"Ag": -0.26, "In": 0.37, "Ga": -0.04}, "charges_of_unlike_sites_e": {"Ga1": -0.1, "Ga2": 0.02}, "mean_basin_volumes_Å3": {"Ag": 19.3, "In": 22.7, "Ga": 18.5}}, "ground_state": {"method": "r²SCAN", "program": "our DFT code", "energy_above_hull_meV_per_atom": 68, "magnetic_order": "none"}, "run_times": {"this_property": ["Our DFT code, r²SCAN single point with Bader charges (14 atoms, 324 k-points): 27 s on 16 vCPUs (Intel Xeon)."]}}